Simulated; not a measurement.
{"material": "amorphous Si₀.₇Zn₀.₃O₁.₇ on 3C-SiC", "family": "amorphous insulators on silicon, germanium and other cubic channels", "design": {"channel": "3C-SiC", "host": "Si", "guest": "Zn", "share": 0.3, "nitrogen": 0}, "what": "one periodic stack of amorphous Si₀.₇Zn₀.₃O₁.₇ and 3C-SiC(001), with two interfaces", "formula": "Zn11C60O81Si95", "method": "A stack is periodic, with two abrupt interfaces on 3C-SiC(001), and has no native oxide, interlayer, hydrogen or fixed charge. Both of the channel's faces end in Si. The insulator has just enough extra anions to take the electrons of the faces' cut bonds. The insulator was melted and quenched between the faces by the learned potential PET-MAD, with every mass set to 25 u, under restraints that keep the channel whole, its back bonds free of anions, the anions apart and the film unpolarised. Then r²SCAN relaxed it for up to about eight steps at one k-point, with the channel's inner planes held, and lined up the two sides by the potentials at their atoms. The insulator's edges are medians over 6 cells of the glass alone, which PET-MAD quenched and r²SCAN relaxed. They are from PBE0 with 1/ε∞ of exact exchange, in one snapshot of PET-MAD's zero-point and 300 K vibrations. The channel's edges are HSE06's at r²SCAN's lattice, with the valence edge raised as spin–orbit coupling raises r²SCAN's. The code is our DFT code, but for the channel's lattice and spin–orbit shift and the glass's ε∞, which are VASP's.", "check_against_measurements": {"summary": "This method failed its check, against internal photoemission from one group on 12 channels and photoemission from seven groups on silicon. Between channels, a change in the insulator's conduction edge over the channel's valence edge was 0.68 eV off (root mean square), where 0.5 was allowed and predicting no change gives 0.70. A change of insulator was 0.69 eV off for electrons, against 0.64, and 0.87 for holes, against 0.92. Without silica, both were about twice as far off as predicting no change. Against internal photoemission, the conduction edges of insulators other than silica lay 0.5 eV too low on silicon, on average, and 0.5 eV too high on germanium. Barriers for holes were 0.7 eV too high on average, and Al₂O₃'s and HfO₂'s on silicon 0.9 to 2.3 eV too high. Nine of the alloy channels weren't compared, SiGe among them. The channel's gap, which the barrier for electrons subtracts, is unchecked, as are the density, the permittivity and the bonds.", "properties": {}}, "caveats": ["The potential feels no long-range field, and it sets where the ions near the interface end up, and so the interface's dipole. Melting eight pairs again in r²SCAN moved their mean barriers by up to 0.7 eV, and the standard errors leave that out.", "A stack has a gap if r²SCAN gives it over 0.3 eV at its one k-point. The others are averaged in, and the mean is unsound if they are the majority.", "By our own rule, a cell is partly crystallised if its cations' strongest Bragg peak is over half a perfect crystal's. Glassy ones have 0.15 to 0.4 of it, and some lie between.", "The hybrid's gaps of these glasses can miss those of real films by about 2 eV either way. Silica's is 9.9 eV against a measured 8.9 (Afanas'ev and Stesmans, 2000)."], "against_photoemission": "This very pair wasn't compared. In the check's SiO₂ on 3C-SiC, the insulator's conduction edge over the channel's valence edge is within 0.1 eV of one group's measured value, and the barrier for holes is 1.09 eV above what follows from that group's gap of the insulator. This design may miss by another amount.", "this_stack": {"electron_barrier_ev": 2.46, "hole_barrier_ev": 2.919, "r2scan_gap_at_one_k_point_ev": 2.706}, "mean_of_all_stacks": {"electron_barrier_ev": 2.589, "hole_barrier_ev": 2.79, "percent_with_a_gap": 100.0}, "partly_crystallised": false, "strongest_bragg_peak_of_the_cations": 0.211, "mean_atom_of_the_channel_faces": {"bonds_to_insulator_anions": 2.1, "bonds_to_insulator_cations": 0.0, "bonds_along_the_face": 0.0, "share_with_under_four_bonds": 0.0}, "largest_force_left_ev_angstrom": 0.119, "quench_ps": 14.4, "structure_from_learned_potential": {"lattice_angstrom": [[8.708, 4.354, 0.0], [-4.354, 8.708, 0.0], [0.0, 0.0, 32.136]], "sites_fractional": [["Si", 0.0195, 0.0058, 0.4024], ["Si", 0.3062, 0.1021, 0.405], ["Si", 0.1958, 0.4007, 0.4033], ["Si", 0.4819, 0.4991, 0.4032], ["Si", 0.3665, 0.7931, 0.4077], ["Si", 0.7328, 0.9217, 0.412], ["Si", 0.5991, 0.2024, 0.4054], ["Si", 0.8936, 0.3001, 0.4047], ["Si", 0.7849, 0.5957, 0.4153], ["Si", 0.0894, 0.699, 0.399], ["C", 0.2491, 0.2503, 0.372], ["C", 0.3503, 0.9487, 0.3729], ["C", 0.4374, 0.6541, 0.3726], ["C", 0.5446, 0.3495, 0.372], ["C", 0.6555, 0.0509, 0.3742], ["C", 0.7465, 0.7549, 0.3793], ["C", 0.8427, 0.4536, 0.3749], ["C", 0.9534, 0.1545, 0.3718], ["C", 0.0514, 0.8537, 0.3688], ["C", 0.1452, 0.5463, 0.3696], ["Si", 0.101, 0.2016, 0.3377], ["Si", 0.2027, 0.901, 0.3371], ["Si", 0.2962, 0.5996, 0.3372], ["Si", 0.3988, 0.2993, 0.3379], ["Si", 0.5035, 0.9974, 0.3398], ["Si", 0.5974, 0.7038, 0.3416], ["Si", 0.697, 0.4014, 0.3392], ["Si", 0.8013, 0.101, 0.3384], ["Si", 0.895, 0.8003, 0.3394], ["Si", 0.9924, 0.4985, 0.3384], ["C", 0.15, 0.05, 0.3049], ["C", 0.45, 0.15, 0.3049], ["C", 0.35, 0.45, 0.3049], ["C", 0.65, 0.55, 0.3049], ["C", 0.55, 0.85, 0.3049], ["C", 0.85, 0.95, 0.3049], ["C", 0.75, 0.25, 0.3049], ["C", 0.05, 0.35, 0.3049], ["C", 0.95, 0.65, 0.3049], ["C", 0.25, 0.75, 0.3049], ["Si", 0.0, 0.0, 0.271], ["Si", 0.3, 0.1, 0.271], ["Si", 0.2, 0.4, 0.271], ["Si", 0.5, 0.5, 0.271], ["Si", 0.4, 0.8, 0.271], ["Si", 0.7, 0.9, 0.271], ["Si", 0.6, 0.2, 0.271], ["Si", 0.9, 0.3, 0.271], ["Si", 0.8, 0.6, 0.271], ["Si", 0.1, 0.7, 0.271], ["C", 0.25, 0.25, 0.2371], ["C", 0.35, 0.95, 0.2371], ["C", 0.45, 0.65, 0.2371], ["C", 0.55, 0.35, 0.2371], ["C", 0.65, 0.05, 0.2371], ["C", 0.75, 0.75, 0.2371], ["C", 0.85, 0.45, 0.2371], ["C", 0.95, 0.15, 0.2371], ["C", 0.05, 0.85, 0.2371], ["C", 0.15, 0.55, 0.2371], ["Si", 0.1, 0.2, 0.2032], ["Si", 0.2, 0.9, 0.2032], ["Si", 0.3, 0.6, 0.2032], ["Si", 0.4, 0.3, 0.2032], ["Si", 0.5, 1.0, 0.2032], ["Si", 0.6, 0.7, 0.2032], ["Si", 0.7, 0.4, 0.2032], ["Si", 0.8, 0.1, 0.2032], ["Si", 0.9, 0.8, 0.2032], ["Si", 1.0, 0.5, 0.2032], ["C", 0.15, 0.05, 0.1694], ["C", 0.45, 0.15, 0.1694], ["C", 0.35, 0.45, 0.1694], ["C", 0.65, 0.55, 0.1694], ["C", 0.55, 0.85, 0.1694], ["C", 0.85, 0.95, 0.1694], ["C", 0.75, 0.25, 0.1694], ["C", 0.05, 0.35, 0.1694], ["C", 0.95, 0.65, 0.1694], ["C", 0.25, 0.75, 0.1694], ["Si", 0.0, 0.0, 0.1355], ["Si", 0.3, 0.1, 0.1355], ["Si", 0.2, 0.4, 0.1355], ["Si", 0.5, 0.5, 0.1355], ["Si", 0.4, 0.8, 0.1355], ["Si", 0.7, 0.9, 0.1355], ["Si", 0.6, 0.2, 0.1355], ["Si", 0.9, 0.3, 0.1355], ["Si", 0.8, 0.6, 0.1355], ["Si", 0.1, 0.7, 0.1355], ["C", 0.25, 0.25, 0.1016], ["C", 0.35, 0.95, 0.1016], ["C", 0.45, 0.65, 0.1016], ["C", 0.55, 0.35, 0.1016], ["C", 0.65, 0.05, 0.1016], ["C", 0.75, 0.75, 0.1016], ["C", 0.85, 0.45, 0.1016], ["C", 0.95, 0.15, 0.1016], ["C", 0.05, 0.85, 0.1016], ["C", 0.15, 0.55, 0.1016], ["Si", 0.1038, 0.203, 0.0663], ["Si", 0.2003, 0.9031, 0.0685], ["Si", 0.2982, 0.6023, 0.0694], ["Si", 0.3985, 0.2974, 0.065], ["Si", 0.5014, 0.0003, 0.0662], ["Si", 0.6018, 0.6972, 0.0692], ["Si", 0.6992, 0.396, 0.0669], ["Si", 0.7981, 0.1008, 0.0667], ["Si", 0.8992, 0.8018, 0.0688], ["Si", 0.9996, 0.5026, 0.068], ["C", 0.1542, 0.0511, 0.0322], ["C", 0.4515, 0.1474, 0.0266], ["C", 0.345, 0.4561, 0.0346], ["C", 0.6511, 0.549, 0.0349], ["C", 0.553, 0.8428, 0.0357], ["C", 0.8515, 0.9493, 0.0345], ["C", 0.7472, 0.2481, 0.03], ["C", 0.0536, 0.3567, 0.0316], ["C", 0.9475, 0.6541, 0.0351], ["C", 0.2487, 0.7523, 0.0362], ["Si", 0.9982, 0.0065, 0.0012], ["Si", 0.3072, 0.0655, 0.9951], ["Si", 0.1927, 0.4416, 0.9989], ["Si", 0.4972, 0.5056, 0.0038], ["Si", 0.4043, 0.7856, 0.004], ["Si", 0.7036, 0.887, 0.0025], ["Si", 0.6096, 0.1897, 0.988], ["Si", 0.9013, 0.3032, 0.0002], ["Si", 0.8011, 0.5979, 0.0015], ["Si", 0.0935, 0.7206, 0.0034], ["Zn", 0.0995, 0.3137, 0.648], ["O", 0.6362, 0.2102, 0.9323], ["O", 0.3599, 0.2974, 0.8894], ["O", 0.3373, 0.4501, 0.4284], ["Si", 0.9095, 0.2914, 0.5603], ["Si", 0.2169, 0.6087, 0.5421], ["O", 0.8429, 0.1937, 0.8787], ["O", 0.3604, 0.9169, 0.9764], ["Zn", 0.567, 0.9797, 0.7326], ["O", 0.0449, 0.3583, 0.4308], ["O", 0.5883, 0.9592, 0.7933], ["O", 0.2827, 0.9931, 0.5021], ["O", 0.5776, 0.4695, 0.514], ["O", 0.7503, 0.6439, 0.5455], ["Si", 0.242, 0.8282, 0.7359], ["O", 0.6815, 0.7325, 0.8362], ["O", 0.0738, 0.573, 0.5227], ["O", 0.9233, 0.2433, 0.6748], ["O", 0.2144, 0.2278, 0.7545], ["Si", 0.4189, 0.2226, 0.8463], ["O", 0.7106, 0.1667, 0.7217], ["O", 0.1378, 0.5855, 0.9771], ["O", 0.2568, 0.7498, 0.7819], ["O", 0.1532, 0.9501, 0.586], ["O", 0.1704, 0.5307, 0.8203], ["O", 0.9237, 0.6299, 0.7913], ["O", 0.766, 0.2204, 0.5814], ["Si", 0.6477, 0.9599, 0.5068], ["O", 0.2722, 0.216, 0.6365], ["Si", 0.6113, 0.1733, 0.568], ["Zn", 0.7993, 0.3368, 0.637], ["O", 0.2754, 0.7069, 0.7029], ["O", 0.883, 0.9782, 0.6875], ["O", 0.962, 0.1301, 0.7491], ["Zn", 0.3964, 0.6685, 0.623], ["O", 0.1262, 0.4655, 0.6863], ["O", 0.315, 0.4725, 0.5444], ["Si", 0.0585, 0.2322, 0.7742], ["O", 0.5006, 0.2989, 0.5724], ["O", 0.5382, 0.3706, 0.976], ["O", 0.5576, 0.0658, 0.6024], ["O", 0.3103, 0.4908, 0.7494], ["O", 0.9627, 0.37, 0.6019], ["Zn", 0.3713, 0.9389, 0.8038], ["Si", 0.7851, 0.7876, 0.5677], ["Si", 0.7367, 0.5183, 0.514], ["O", 0.8773, 0.7096, 0.6997], ["O", 0.7812, 0.9065, 0.5318], ["Si", 0.5351, 0.6603, 0.8514], ["O", 0.6197, 0.1192, 0.5204], ["O", 0.9589, 0.651, 0.426], ["O", 0.4638, 0.8201, 0.8539], ["O", 0.7522, 0.7428, 0.9774], ["O", 0.0733, 0.8184, 0.6521], ["O", 0.5842, 0.2314, 0.8556], ["Si", 0.4775, 0.4587, 0.5549], ["O", 0.9524, 0.1542, 0.977], ["Zn", 0.1386, 0.0558, 0.5337], ["Zn", 0.0018, 0.5104, 0.4748], ["Si", 0.9815, 0.2657, 0.8625], ["O", 0.1946, 0.6768, 0.59], ["Zn", 0.8296, 0.5846, 0.741], ["O", 0.8409, 0.3942, 0.5257], ["O", 0.7485, 0.2504, 0.4292], ["O", 0.8025, 0.5559, 0.4685], ["O", 0.4497, 0.6455, 0.9783], ["O", 0.4118, 0.8648, 0.6243], ["O", 0.6752, 0.9872, 0.8745], ["O", 0.889, 0.9581, 0.4297], ["O", 0.3008, 0.7221, 0.5161], ["Si", 0.0048, 0.5044, 0.809], ["Si", 0.5705, 0.9216, 0.6299], ["O", 0.0097, 0.1913, 0.5369], ["Zn", 0.539, 0.395, 0.915], ["Si", 0.3734, 0.8583, 0.499], ["Si", 0.0885, 0.807, 0.6027], ["O", 0.661, 0.9428, 0.457], ["O", 0.4695, 0.2803, 0.7266], ["Si", 0.3504, 0.3193, 0.7589], ["O", 0.0511, 0.1883, 0.8229], ["O", 0.1588, 0.0555, 0.4276], ["Si", 0.2358, 0.258, 0.9222], ["O", 0.6204, 0.3275, 0.6612], ["O", 0.2464, 0.376, 0.9563], ["O", 0.0469, 0.8612, 0.9772], ["O", 0.3565, 0.946, 0.7418], ["O", 0.6174, 0.5538, 0.4257], ["O", 0.0871, 0.8761, 0.7292], ["O", 0.5485, 0.5633, 0.89], ["Si", 0.6877, 0.148, 0.8868], ["O", 0.4337, 0.8306, 0.4514], ["O", 0.6974, 0.4442, 0.7339], ["Zn", 0.4308, 0.3319, 0.6395], ["Si", 0.8709, 0.1291, 0.7072], ["O", 0.091, 0.2541, 0.8998], ["Si", 0.2626, 0.5425, 0.6962], ["Zn", 0.2941, 0.0322, 0.6212], ["O", 0.5191, 0.8718, 0.5237], ["Si", 0.9723, 0.8374, 0.6929], ["O", 0.3991, 0.3225, 0.8063], ["O", 0.6825, 0.8255, 0.6056], ["O", 0.3449, 0.081, 0.8412], ["O", 0.9492, 0.4238, 0.8504], ["O", 0.4445, 0.5895, 0.8142], ["O", 0.4515, 0.1528, 0.4285], ["Si", 0.295, 0.5931, 0.7943], ["O", 0.2653, 0.1231, 0.9491], ["O", 0.8508, 0.452, 0.9765], ["O", 0.0075, 0.3891, 0.7714], ["O", 0.6, 0.9452, 0.6773], ["Si", 0.6313, 0.3163, 0.7122], ["O", 0.3842, 0.5125, 0.6638], ["O", 0.5166, 0.559, 0.5914], ["Si", 0.6165, 0.8882, 0.8378], ["O", 0.2187, 0.7413, 0.4272], ["O", 0.9415, 0.7789, 0.5825], ["O", 0.6565, 0.0229, 0.9772]]}, "structure_after_r2scan": {"lattice_angstrom": [[8.708, 4.354, 0.0], [-4.354, 8.708, 0.0], [0.0, 0.0, 32.136]], "sites_fractional": [["Si", 0.0196, 0.0059, 0.4027], ["Si", 0.3066, 0.1014, 0.405], ["Si", 0.1987, 0.4003, 0.4031], ["Si", 0.4857, 0.4999, 0.404], ["Si", 0.3703, 0.7896, 0.4075], ["Si", 0.7333, 0.9197, 0.4119], ["Si", 0.6005, 0.2012, 0.4055], ["Si", 0.8952, 0.299, 0.4048], ["Si", 0.7881, 0.59, 0.4149], ["Si", 0.09, 0.7009, 0.4], ["C", 0.2504, 0.2498, 0.3719], ["C", 0.3517, 0.9472, 0.3736], ["C", 0.4392, 0.6521, 0.3724], ["C", 0.5468, 0.35, 0.3725], ["C", 0.6559, 0.0496, 0.3743], ["C", 0.7479, 0.7532, 0.3795], ["C", 0.8451, 0.4523, 0.3747], ["C", 0.9544, 0.1541, 0.3719], ["C", 0.0517, 0.8537, 0.3692], ["C", 0.1454, 0.5476, 0.3703], ["Si", 0.1016, 0.2016, 0.3378], ["Si", 0.2029, 0.9005, 0.3375], ["Si", 0.2967, 0.5998, 0.3374], ["Si", 0.4002, 0.2997, 0.3382], ["Si", 0.5038, 0.9972, 0.3399], ["Si", 0.5985, 0.7031, 0.3416], ["Si", 0.6981, 0.4012, 0.3393], ["Si", 0.8017, 0.1007, 0.3387], ["Si", 0.8956, 0.8005, 0.3396], ["Si", 0.994, 0.4988, 0.3386], ["C", 0.15, 0.05, 0.3049], ["C", 0.45, 0.15, 0.3049], ["C", 0.35, 0.45, 0.3049], ["C", 0.65, 0.55, 0.3049], ["C", 0.55, 0.85, 0.3049], ["C", 0.85, 0.95, 0.3049], ["C", 0.75, 0.25, 0.3049], ["C", 0.05, 0.35, 0.3049], ["C", 0.95, 0.65, 0.3049], ["C", 0.25, 0.75, 0.3049], ["Si", 0.0, 0.0, 0.271], ["Si", 0.3, 0.1, 0.271], ["Si", 0.2, 0.4, 0.271], ["Si", 0.5, 0.5, 0.271], ["Si", 0.4, 0.8, 0.271], ["Si", 0.7, 0.9, 0.271], ["Si", 0.6, 0.2, 0.271], ["Si", 0.9, 0.3, 0.271], ["Si", 0.8, 0.6, 0.271], ["Si", 0.1, 0.7, 0.271], ["C", 0.25, 0.25, 0.2371], ["C", 0.35, 0.95, 0.2371], ["C", 0.45, 0.65, 0.2371], ["C", 0.55, 0.35, 0.2371], ["C", 0.65, 0.05, 0.2371], ["C", 0.75, 0.75, 0.2371], ["C", 0.85, 0.45, 0.2371], ["C", 0.95, 0.15, 0.2371], ["C", 0.05, 0.85, 0.2371], ["C", 0.15, 0.55, 0.2371], ["Si", 0.1, 0.2, 0.2032], ["Si", 0.2, 0.9, 0.2032], ["Si", 0.3, 0.6, 0.2032], ["Si", 0.4, 0.3, 0.2032], ["Si", 0.5, 1.0, 0.2032], ["Si", 0.6, 0.7, 0.2032], ["Si", 0.7, 0.4, 0.2032], ["Si", 0.8, 0.1, 0.2032], ["Si", 0.9, 0.8, 0.2032], ["Si", 1.0, 0.5, 0.2032], ["C", 0.15, 0.05, 0.1694], ["C", 0.45, 0.15, 0.1694], ["C", 0.35, 0.45, 0.1694], ["C", 0.65, 0.55, 0.1694], ["C", 0.55, 0.85, 0.1694], ["C", 0.85, 0.95, 0.1694], ["C", 0.75, 0.25, 0.1694], ["C", 0.05, 0.35, 0.1694], ["C", 0.95, 0.65, 0.1694], ["C", 0.25, 0.75, 0.1694], ["Si", 0.0, 0.0, 0.1355], ["Si", 0.3, 0.1, 0.1355], ["Si", 0.2, 0.4, 0.1355], ["Si", 0.5, 0.5, 0.1355], ["Si", 0.4, 0.8, 0.1355], ["Si", 0.7, 0.9, 0.1355], ["Si", 0.6, 0.2, 0.1355], ["Si", 0.9, 0.3, 0.1355], ["Si", 0.8, 0.6, 0.1355], ["Si", 0.1, 0.7, 0.1355], ["C", 0.25, 0.25, 0.1016], ["C", 0.35, 0.95, 0.1016], ["C", 0.45, 0.65, 0.1016], ["C", 0.55, 0.35, 0.1016], ["C", 0.65, 0.05, 0.1016], ["C", 0.75, 0.75, 0.1016], ["C", 0.85, 0.45, 0.1016], ["C", 0.95, 0.15, 0.1016], ["C", 0.05, 0.85, 0.1016], ["C", 0.15, 0.55, 0.1016], ["Si", 0.1041, 0.2024, 0.0662], ["Si", 0.2007, 0.9019, 0.0685], ["Si", 0.2984, 0.6009, 0.0692], ["Si", 0.3988, 0.2966, 0.0654], ["Si", 0.5017, 0.9988, 0.0665], ["Si", 0.6019, 0.6962, 0.0692], ["Si", 0.6996, 0.3957, 0.067], ["Si", 0.7988, 0.1, 0.0669], ["Si", 0.8993, 0.8011, 0.0688], ["Si", 0.0003, 0.5019, 0.0677], ["C", 0.1549, 0.0503, 0.0326], ["C", 0.453, 0.1463, 0.0281], ["C", 0.3454, 0.4538, 0.0345], ["C", 0.6511, 0.5477, 0.035], ["C", 0.553, 0.8415, 0.036], ["C", 0.8516, 0.9486, 0.0347], ["C", 0.7488, 0.2475, 0.0308], ["C", 0.055, 0.3556, 0.0314], ["C", 0.9474, 0.6534, 0.0353], ["C", 0.249, 0.7509, 0.0364], ["Si", 0.9991, 0.0051, 0.0017], ["Si", 0.3102, 0.0644, 0.9969], ["Si", 0.1944, 0.4399, 0.9984], ["Si", 0.4977, 0.5029, 0.0039], ["Si", 0.4048, 0.7837, 0.0044], ["Si", 0.7034, 0.8857, 0.003], ["Si", 0.6117, 0.1877, 0.9906], ["Si", 0.9017, 0.3023, 0.0005], ["Si", 0.801, 0.5973, 0.0019], ["Si", 0.0939, 0.7191, 0.0037], ["Zn", 0.1223, 0.288, 0.6494], ["O", 0.653, 0.2079, 0.9329], ["O", 0.3743, 0.2857, 0.8903], ["O", 0.3397, 0.45, 0.4285], ["Si", 0.9296, 0.2738, 0.5628], ["Si", 0.2383, 0.5837, 0.5423], ["O", 0.8581, 0.1739, 0.879], ["O", 0.3609, 0.916, 0.9776], ["Zn", 0.5871, 0.9523, 0.7341], ["O", 0.0489, 0.3576, 0.4304], ["O", 0.6091, 0.9429, 0.7949], ["O", 0.2875, 0.9622, 0.5008], ["O", 0.595, 0.4438, 0.5152], ["O", 0.7658, 0.6337, 0.5405], ["Si", 0.264, 0.7996, 0.7367], ["O", 0.7001, 0.7174, 0.8388], ["O", 0.0963, 0.5465, 0.5223], ["O", 0.9468, 0.2157, 0.6771], ["O", 0.2353, 0.2026, 0.756], ["Si", 0.4339, 0.2062, 0.8483], ["O", 0.7338, 0.1379, 0.7234], ["O", 0.1376, 0.5844, 0.9776], ["O", 0.2726, 0.7202, 0.7822], ["O", 0.173, 0.9271, 0.5865], ["O", 0.1907, 0.5015, 0.8204], ["O", 0.9458, 0.6076, 0.7911], ["O", 0.789, 0.197, 0.5847], ["Si", 0.658, 0.9505, 0.5073], ["O", 0.2931, 0.1867, 0.6392], ["Si", 0.6325, 0.1558, 0.5718], ["Zn", 0.8217, 0.3095, 0.64], ["O", 0.3032, 0.6811, 0.7032], ["O", 0.9041, 0.9497, 0.6889], ["O", 0.9854, 0.1009, 0.7507], ["Zn", 0.415, 0.6454, 0.6233], ["O", 0.1515, 0.4393, 0.6878], ["O", 0.3357, 0.448, 0.5478], ["Si", 0.0787, 0.2074, 0.7752], ["O", 0.5266, 0.2854, 0.5781], ["O", 0.5391, 0.3645, 0.9767], ["O", 0.5785, 0.0477, 0.606], ["O", 0.3349, 0.4654, 0.75], ["O", 0.9853, 0.3484, 0.6049], ["Zn", 0.3893, 0.9223, 0.8053], ["Si", 0.8022, 0.7723, 0.5654], ["Si", 0.7531, 0.4962, 0.5134], ["O", 0.8977, 0.6808, 0.7008], ["O", 0.7943, 0.8955, 0.531], ["Si", 0.5524, 0.6451, 0.8525], ["O", 0.632, 0.1071, 0.5238], ["O", 0.9589, 0.6556, 0.4284], ["O", 0.4796, 0.8035, 0.8541], ["O", 0.7519, 0.7422, 0.9781], ["O", 0.0888, 0.7888, 0.6513], ["O", 0.5995, 0.2142, 0.8562], ["Si", 0.4997, 0.441, 0.557], ["O", 0.952, 0.1525, 0.9778], ["Zn", 0.1522, 0.0339, 0.5335], ["Zn", 0.0164, 0.514, 0.473], ["Si", 0.996, 0.2462, 0.8628], ["O", 0.2126, 0.654, 0.5897], ["Zn", 0.848, 0.5566, 0.7418], ["O", 0.8555, 0.3797, 0.531], ["O", 0.7501, 0.2484, 0.4288], ["O", 0.815, 0.5176, 0.4665], ["O", 0.4501, 0.6435, 0.9788], ["O", 0.4338, 0.8414, 0.6251], ["O", 0.6866, 0.9722, 0.8774], ["O", 0.8888, 0.9586, 0.4298], ["O", 0.3261, 0.6935, 0.5163], ["Si", 0.0245, 0.4805, 0.8086], ["Si", 0.5923, 0.8981, 0.631], ["O", 0.0279, 0.1712, 0.5397], ["Zn", 0.5597, 0.384, 0.9162], ["Si", 0.3882, 0.8345, 0.4984], ["Si", 0.1055, 0.7834, 0.6017], ["O", 0.6625, 0.9433, 0.4575], ["O", 0.4924, 0.25, 0.7297], ["Si", 0.3708, 0.2946, 0.7604], ["O", 0.0688, 0.1668, 0.8241], ["O", 0.1591, 0.0565, 0.4279], ["Si", 0.2475, 0.2564, 0.9229], ["O", 0.6429, 0.303, 0.6644], ["O", 0.2491, 0.3813, 0.9545], ["O", 0.0475, 0.86, 0.9779], ["O", 0.3773, 0.9184, 0.7438], ["O", 0.6204, 0.5566, 0.4276], ["O", 0.1098, 0.8463, 0.7284], ["O", 0.5605, 0.5516, 0.8919], ["Si", 0.7018, 0.1348, 0.8886], ["O", 0.4478, 0.8064, 0.4512], ["O", 0.7181, 0.4142, 0.7382], ["Zn", 0.4527, 0.3006, 0.6417], ["Si", 0.8939, 0.1, 0.7088], ["O", 0.104, 0.2425, 0.9002], ["Si", 0.2885, 0.5166, 0.6967], ["Zn", 0.3133, 0.0045, 0.6225], ["O", 0.5306, 0.8604, 0.5241], ["Si", 0.9927, 0.808, 0.6929], ["O", 0.4136, 0.3054, 0.8081], ["O", 0.705, 0.8073, 0.6051], ["O", 0.3621, 0.0637, 0.8429], ["O", 0.9626, 0.4029, 0.8496], ["O", 0.466, 0.5709, 0.8149], ["O", 0.4522, 0.1522, 0.4285], ["Si", 0.316, 0.5664, 0.7952], ["O", 0.2749, 0.1261, 0.9514], ["O", 0.8497, 0.4509, 0.9773], ["O", 0.0266, 0.3638, 0.7712], ["O", 0.621, 0.9149, 0.6789], ["Si", 0.6537, 0.2875, 0.7152], ["O", 0.4084, 0.4854, 0.6639], ["O", 0.5424, 0.5507, 0.5905], ["Si", 0.6343, 0.873, 0.8398], ["O", 0.2208, 0.7434, 0.4276], ["O", 0.9598, 0.7602, 0.5798], ["O", 0.6544, 0.0222, 0.9783]]}, "definitions": "The barrier for holes is the channel's valence edge less the insulator's, and that for electrons is the insulator's conduction edge less the channel's. By our own rule, the glass's valence edge passes over one filled level for every 20 anions, which in oxides usually puts it 0.2 to 0.7 eV under the highest, and with nitrogen can put it further. Its conduction edge passes over up to as many empty levels that are spread over fewer than ten atoms.", "run_times": ["r²SCAN and HSE06 on the channel's crystal in our DFT code (8 atoms): 9 s on 16 vCPUs (AMD EPYC).", "melt, quench and vibrations of the glass with PET-MAD, 6 runs (119 atoms): 2,493 to 3,565 s each on 4 vCPUs (AMD EPYC).", "r²SCAN relaxation of the glass in our DFT code, 6 runs (119 atoms): 314 to 859 s each on 16 vCPUs (AMD EPYC).", "levels of the glass in our DFT code, once with HSE06 and twice with dielectric-dependent PBE0, 6 runs (119 atoms): 268 to 503 s each on 16 vCPUs (AMD EPYC, Intel Xeon).", "melt and quench of the insulator on the channel with PET-MAD, 10 runs (247 atoms): 660 to 1,842 s each on 16 vCPUs (AMD EPYC, Intel Xeon).", "r²SCAN relaxation of the stack in our DFT code, 10 runs (247 atoms): 121 to 263 s each on 16 vCPUs (AMD EPYC, Intel Xeon)."]}